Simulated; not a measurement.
{"formula": "Ag7Au", "space_group": "Fm-3m", "property": "electric field gradients and quadrupole couplings", "method": {"name": "r²SCAN", "program": "dft", "known_error": "In our tests on 74 crystals, 83 quadrupole couplings of various elements lay typically 10% from the measured ones, and within 25% four times in five, though small ones can be far off."}, "notes": ["The gradients are for atoms at rest. Vzz is the tensor's principal value of largest size. A site's number counts its element's sites in the structure's order.", "Spin–orbit coupling is left out, which can move the gradients at and beside Au. In our tests it moved some heavy elements' by next to nothing, and Bi's in Bi₂Se₃ by over half."], "structure": {"cell": {"a": 8.211}, "sites": [["Ag", "4a", 0, 0, 0], ["Ag", "24d", 0, 0.25, 0.25], ["Au", "4b", 0.5, 0.5, 0.5]], "relaxed_in": "r²SCAN", "starting_structure": "a calculated one from the Alexandria database"}, "values": {"sites": {"Ag1": {"Vzz_1e21_V_per_m2": 0.0}, "Ag2": {"Vzz_1e21_V_per_m2": -2.41, "asymmetry": 0.04, "Vzz_axis": "along ⟨110⟩ (towards a neighbouring Au)"}, "Au": {"Vzz_1e21_V_per_m2": 0.0}}}, "ground_state": {"method": "r²SCAN", "program": "dft", "energy_above_hull_meV_per_atom": 1, "magnetic_order": "none"}, "notes_on_the_results": {"notes": ["At Ag2, a coarser mesh of k-points changes the gradient by 9%.", "By Löwdin's projections, Ag2's d orbitals hold 9.88 electrons, and dxy + dx²−y² − (dxz + dyz)/2 − dz² is 0.00, with z along the axis of Vzz. These counts move charge from anions to cations, so they compare only between sites with like neighbours, and to about 0.03 electron. A positive imbalance makes Vzz more positive, but uneven p orbitals, which aren't counted, often outweigh it."]}, "run_times": {"this_property": ["r²SCAN single point with electric field gradients, 2 runs (8 atoms): 13 s (11×11×11 k-mesh) and 20 s (14×14×14 k-mesh) on 4 vCPUs (AMD EPYC).", "r²SCAN single point (8 atoms, 9×9×9 k-mesh): 11 s on 4 vCPUs (AMD EPYC).", "Together these used 2.9 vCPU-minutes."]}}